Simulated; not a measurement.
{"formula": "NaY2US6", "space_group": "R3", "property": "magnetic ground state among collinear orders", "method": {"name": "r²SCAN+rVV10", "program": "dft", "known_error": "On compounds of Ce, Yb and the actinides in our tests, it told rightly whether a magnet has a net moment or is an antiferromagnet in 29 of 41, and gave moments to 30 of 43 that have no magnetic order. Its competing phases and elements may have used any of our builds. Put on one zero, their energies agreed within 0.13 meV per atom in nine of ten, but about one magnetic run in fifty ended in another state."}, "notes": ["The moments are spins alone, and a site's is that within a sphere whose radius is about 0.4 of its atom's shortest bond.", "A label such as S1 counts that element's sites, in the structure's order.", "The values with spin–orbit coupling rest on a further run, with no atom moved and the spins started along c. All the others leave it out. A small change in an actinide's spin doesn't show that the coupling matters little.", "A partly filled 5f shell has several states in r²SCAN, and a calculation can end in one that is up to 0.1 eV per atom above the lowest, with another gap and another ranking of the magnetic orders.", "The moments on uranium are the spins alone, without the orbital moment, which opposes the spin and is usually as large or larger. The real moments on uranium, and their order, may be quite different, or they may vanish.", "r²SCAN puts the filled 5f levels of uranium too high and the empty ones too low, so the real gap may be much wider than r²SCAN's.", "With spin–orbit coupling a gap in r²SCAN+rVV10 is usually too narrow, so it needn't be nearer the real one than the gap without."], "caution": "Some of these results are doubtful; see the notes after them.", "structure": {"cell": {"a": 6.87, "c": 18.435}, "sites": [["Na", "3a", 0, 0, 0], ["Y", "3a", 0, 0, 0.2031], ["Y", "3a", 0, 0, 0.7145], ["U", "3a", 0, 0, 0.517], ["S", "9b", 0.008, 0.3602, 0.7773], ["S", "9b", 0.0538, 0.6888, 0.2753]], "relaxed_in": "r²SCAN+rVV10", "starting_structure": "a calculated one from the Alexandria database"}, "values": {"magnetic_order": "ferromagnetic", "kind_of_order_is_decided_in_this_method": false, "net_moment_μB_per_formula_unit": 1.0, "magnetisation_T": 0.046, "site_moments_μB": {"U": 1.19, "S1": -0.04, "S2": -0.05}, "with_spin_orbit": {"sizes_of_spin_moments_μB": {"U": 1.08}, "net_spin_moment_μB_per_formula_unit": 0.93}, "without_it_on_the_same_k_points": {"sizes_of_spin_moments_μB": {"U": 1.19}, "net_spin_moment_μB_per_formula_unit": 1.0}, "list_of_orders": [{"order": "spins opposed in none of the U–U pairs at 6.87 Å and all at 7.31 Å", "energy_meV_per_magnetic_atom": -0.3}, {"order": "spins opposed in 2/3 of the U–U pairs at 6.87 Å and 2/3 at 7.31 Å", "energy_meV_per_magnetic_atom": -0.1}, {"order": "parallel spins", "energy_meV_per_magnetic_atom": 0}, {"order": "spins opposed in 2/3 of the U–U pairs at 6.87 Å and 1/3 at 7.31 Å", "energy_meV_per_magnetic_atom": 0.0}]}, "ground_state": {"method": "r²SCAN+rVV10", "program": "dft", "energy_above_hull_meV_per_atom": 64}, "notes_on_the_results": {"notes": ["By their coarse meshes of k-points, the list's energies can be several meV off.", "The lowest orders that were compared lie within 1 meV per magnetic atom of each other, so in this method the crystal would order only below about 10 K, if at all, unless other pairs of spins couple more strongly.", "The magnetic order is undecided, since the lowest states are too close to rank with confidence. One of them has opposed spins and no net moment, and the values are for another.", "No state is clearly lower than this one, of those found from five collinear starts. The list's distances and energies, per U, are from rougher runs with fewer k-points, on the structure relaxed from parallel spins. With the full k-points, and relaxed only where that promised a gain, the best other state lies 0.2 meV per U lower. That is so slight that parallel spins are shown by convention. In the rougher runs, an opposed order at −0.3 meV per U has a gap in r²SCAN+rVV10 that is 0.05 eV wider than parallel spins'. The list leaves out the state without moments, which lies at +651."]}}